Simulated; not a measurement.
{"formula": "Sb5O7I", "space_group": "P2_1/c", "property": "the gap and the moments in a hybrid functional", "method": {"name": "a hybrid functional, starting from the crystal as relaxed in r²SCAN+rVV10", "program": "dft", "settings": {"hybrid": "PBE0"}, "run_in": "PBE0", "as_run": ["The DFT code calculated the crystal as relaxed in r²SCAN+rVV10, with no atom moved, in PBE0, which has 25% exact exchange at every range, with the rest of exchange and correlation from PBE."], "in_general": "Bands and any moments are made self-consistent in the hybrid from the ground state's magnetic order, with atoms held and without spin–orbit coupling. The less a crystal screens, the more exact exchange it needs. In our tests against 125 nonmagnetic solids' measured gaps, HSE06 was mostly nearer where PBE0 gave under 5 eV, which averaged 0.5 too wide. PBE0 was nearer above. Beyond 6.5 eV both fell short. The DFT code gives the levels and the moments, and our own scripts find the band edges among them.", "caveats": ["Spin–orbit coupling, which is left out, may narrow this gap. In our tests on 207 iodides, pooled over methods from PBE and r²SCAN to hybrids and G₀W₀, it took 0.2 eV off the gap in the median, and up to 0.5."]}, "notes": ["The DFT code calculated the crystal as relaxed in r²SCAN+rVV10, with no atom moved, in PBE0, which has 25% exact exchange at every range, with the rest of exchange and correlation from PBE."], "structure": {"cell": {"a": 6.77, "b": 12.652, "c": 13.475, "beta": 121.19}, "sites": [["Sb", "4e", 0.0424, 0.2363, 0.0963], ["Sb", "4e", 0.3268, 0.241, 0.4332], ["Sb", "4e", 0.3263, 0.5506, 0.0814], ["Sb", "4e", 0.3308, 0.548, 0.5721], ["Sb", "4e", 0.3441, 0.7438, 0.2581], ["O", "4e", 0.0189, 0.6116, 0.5025], ["O", "4e", 0.102, 0.6709, 0.0418], ["O", "4e", 0.3383, 0.2479, 0.5869], ["O", "4e", 0.3964, 0.6681, 0.4948], ["O", "4e", 0.4578, 0.633, 0.7147], ["O", "4e", 0.4754, 0.6164, 0.004], ["O", "4e", 0.4804, 0.1383, 0.2766], ["I", "4e", 0.0318, 0.0051, 0.7446]], "relaxed_in": "r²SCAN+rVV10", "starting_structure": "a measured one from the Crystallography Open Database"}, "values": {"band_gap_by_PBE0_in_eV": 4.25}, "notes_on_the_results": {"notes": ["Band gap (PBE0): 4.25 eV, indirect, from Γ to the zone-boundary point k = (0.5, 0, −1). The least direct gap is 4.27 eV, at Γ. Spin–orbit coupling, which is left out, may narrow this gap. In our tests on 207 iodides, pooled over methods from PBE and r²SCAN to hybrids and G₀W₀, it took 0.2 eV off the gap in the median, and up to 0.5. r²SCAN+rVV10's own gap is 2.98 eV, and direct. Here k is in the reciprocal axes of the conventional cell."]}, "run_times": {"this_calculation": ["PBE0 single point with band energies (52 atoms, 6 k-points, bands at 7 k-points): 2.1 min on 32 vCPUs (AMD EPYC)."]}}